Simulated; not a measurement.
{"formula": "Ce2PuS6", "space_group": "Immm", "property": "orbital make-up of the electronic states", "method": {"name": "r²SCAN, with Löwdin's projections of the states", "program": "our DFT code", "known_error": "In our tests on 61 crystals, our DFT code and VASP agreed within 0.05 eV on a centre and 1 point on a share nine times in ten, but another choice of orbitals often changes a share by 10 to 60% of itself, and typically moves a centre by 0.1 eV, or by 0.3 for an early metal's d and 0.7 for a metal's p."}, "notes": ["Our DFT code projects the states on free atoms' orbitals, made orthogonal by Löwdin's method, and our own script averages over energy, so counts and shares are approximate.", "A shell's centre is the mean energy of the middle 80% of its filled states, over all its element's atoms, and its marks are the means around their 10% and 90% points. Its count includes its share of the bonds, so a formally empty shell has one too.", "In reality the 5f states of Pu are much changed by spin–orbit coupling and by correlation, which are left out, so their figures are only a rough guide.", "The shares of the highest filled and the lowest empty state are means over any states that are degenerate with them. Those within 0.3 eV can differ, since a flatter band nearby can outweigh that state.", "The rest of the states lies in shells that aren't named, such as most elements' outer s, or in no orbital, as between the atoms. Most metals' empty p shells aren't projected on, so their neighbours' counts and shares take in part of that weight.", "The d shells of Ce and Pu are wide enough to take in part of the neighbours' states, so their weight in the filled states can be too high.", "These states are calculated without spin–orbit coupling, which would split Ce 4f.", "The remaining notes are on the crystal's structure and ground state.", "r²SCAN leaves the 4f electron of trivalent Ce at the Fermi level, which can make an insulator a metal. A partly filled 4f shell has several states in r²SCAN, and a calculation can end in one that is up to 0.1 eV per atom above the lowest.", "A partly filled 5f shell has several states in r²SCAN, and a calculation can end in one that is up to 0.1 eV per atom above the lowest, with another gap and another ranking of the magnetic orders.", "r²SCAN puts the filled 5f levels of plutonium too high and the empty ones too low, so the real gap may be much wider than r²SCAN's.", "With spin–orbit coupling a gap in r²SCAN is usually too narrow, so it needn't be nearer the real one than the gap without.", "r²SCAN can choose the wrong magnetic order, or give one to a crystal that really has none."], "caution": "The crystal's structure or ground state is in some doubt; see the notes after the results.", "structure": {"cell": {"a": 4.631, "b": 6.582, "c": 13.717}, "sites": [["Ce", "4i", 0, 0, 0.3334], ["Pu", "2a", 0, 0, 0], ["S", "4h", 0, 0.2555, 0.5], ["S", "8l", 0, 0.2511, 0.1646]], "relaxed_in": "r²SCAN", "starting_structure": "a calculated one from the Alexandria database"}, "values": {"filled_shells": {"Ce 5d": {"electrons_per_atom": 2.0, "centre_eV": null, "lower_mark_eV": null, "upper_mark_eV": -0.8}, "Ce 4f": {"electrons_per_atom": 1.1, "centre_eV": -0.99, "lower_mark_eV": -2.5, "upper_mark_eV": -0.4}, "Pu 6d": {"electrons_per_atom": 2.3, "centre_eV": null, "lower_mark_eV": null, "upper_mark_eV": -1.1}, "Pu 5f": {"electrons_per_atom": 5.1, "centre_eV": -1.33, "lower_mark_eV": -2.4, "upper_mark_eV": -0.6}, "S 3p": {"electrons_per_atom": 4.4, "centre_eV": -2.13, "lower_mark_eV": -3.7, "upper_mark_eV": -0.5}}, "shares_within_0.3_eV_of_the_valence_band_top_percent": {"S 3p": 63, "Pu 5f": 16, "Ce 4f": 14, "Ce 5d": 4, "Pu 6d": 1, "the rest": 2}, "shares_within_0.3_eV_of_the_conduction_band_bottom_percent": {"Ce 4f": 64, "Pu 5f": 31, "S 3p": 3, "Ce 5d": 1, "the rest": 1}, "shares_of_the_highest_filled_state_percent": {"S 3p": 61, "Ce 4f": 19, "Pu 5f": 17, "Ce 5d": 1, "the rest": 2}, "shares_of_the_lowest_empty_state_percent": {"Pu 5f": 79, "Ce 4f": 17, "S 3p": 2, "the rest": 1}}, "ground_state": {"method": "r²SCAN", "program": "our DFT code", "energy_above_hull_meV_per_atom": 41, "magnetic_order": "antiferromagnetic"}, "notes_on_the_results": {"notes": ["Part of Ce 5d lies far down, among the s bands, which pull its lower mark down to −11.7 eV, and can pull its centre too, which comes out at −3.86 eV, so neither is given as a value.", "Part of Pu 6d lies far down, among the s bands, which pull its lower mark down to −11.9 eV, and can pull its centre too, which comes out at −4.88 eV, so neither is given as a value.", "Energies are from the valence-band top, and states are counted down to −12 eV, or −17 for Ce 5d, Pu 6d and S 3p. A shell may have gaps between its marks, so its centre is a mean and needn't be a level. Weight in a distant band can pull a mark far out, and the centre too.", "The remaining notes are on the crystal's structure and ground state.", "The ground state's moments on plutonium are the spins alone, without the orbital moments that spin–orbit coupling brings. The real moments on plutonium, and their order, may be quite different, or they may vanish.", "Its Ce comes out tetravalent, with no moment, which is doubtful in a compound without N, O, F or Cl: in our tests Ce was trivalent in all 30 such compounds that had a gap and a measured structure, though most of their formulas ask for that. So the real crystal, if it exists, may have moments on Ce, and then a narrower gap or none, whatever the method's usual error."]}, "run_times": {"this_property": ["Our DFT code, r²SCAN single point with density of states (18 atoms, 7×7×7 k-mesh, 13×13×13 k-mesh for the density of states, spin-polarised): 7.1 min on 16 vCPUs (Intel Xeon)."]}}